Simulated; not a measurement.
{"formula": "RbOs2O6", "space_group": "Fd-3m", "property": "Bader charges", "method": {"name": "r²SCAN, with Bader's analysis of the density", "program": "our DFT code", "known_error": "In our tests on over 100 crystals, our DFT code's and VASP's mean charges of an element differed by 0.01 e in the median, and by about 0.3 e at most, in perchlorates, where our DFT code's match a calculation with all the electrons."}, "notes": ["A Bader charge is not an oxidation state: in a salt it's usually smaller, and in an alloy it also counts how the atoms share the space.", "Our own script averages the atoms' charges, and gives any maximum of the density on a bond between two like atoms of a non-metal or metalloid to those atoms.", "Electrons between the atoms, as in an electride, count as an atom's unless the density has a maximum there.", "The values leave out spin–orbit coupling.", "The remaining notes are on the crystal's structure and ground state.", "Without a U, r²SCAN can turn an insulating oxide or halide with moments into a metal.", "The magnetic orders were compared without spin–orbit coupling, which is strong on Os, and can change which is lowest.", "r²SCAN can give a metal moments that are too large, or that the real one lacks, and can choose the wrong order."], "caution": "The crystal's structure or ground state is in some doubt; see the notes after the results.", "structure": {"origin_choice": 2, "cell": {"a": 10.113}, "sites": [["Rb", "8a", 0.125, 0.125, 0.125], ["Os", "16d", 0.5, 0.5, 0.5], ["O", "48f", 0.434, 0.125, 0.125]], "relaxed_in": "r²SCAN", "starting_structure": "a measured one from the Crystallography Open Database"}, "values": {"mean_charges_e": {"Rb": 0.92, "Os": 2.52, "O": -0.99}, "mean_basin_volumes_Å3": {"Rb": 28.4, "Os": 10.2, "O": 13.4}}, "ground_state": {"method": "r²SCAN", "program": "our DFT code", "energy_above_hull_meV_per_atom": 0, "magnetic_order": "antiferromagnetic"}, "notes_on_the_results": {"notes": ["The remaining notes are on the crystal's structure and ground state.", "In its magnetic order, a distortion shifts atoms by up to 0.08 Å, which is averaged out in the structure that is given.", "Spin–orbit coupling takes the ground state's density of states at the Fermi level from 0.25 to 0.33 per eV per atom."]}, "run_times": {"this_property": ["Our DFT code, r²SCAN single point with Bader charges (36 atoms, 245 k-points, spin-polarised): 2.5 min on 16 vCPUs (AMD EPYC)."]}}